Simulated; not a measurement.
{"formula": "NiMoO4", "space_group": "Cmcm", "property": "magnetic ground state among collinear orders", "method": {"name": "r²SCAN+U (U = 2.4 eV on Ni and 2.7 eV on Mo)", "program": "dft", "known_error": "On oxides and halides with a U in our tests, it told rightly whether a magnet has a net moment or is an antiferromagnet in 158 of 184, missed measured ordered moments by 0.3 μB on average, and gave an order to 10 of 11 that really have none. Its competing phases and elements may have used one too. Put on one zero, their energies agreed within 0.13 meV per atom in nine of ten, but about one magnetic run in fifty ended in another state."}, "notes": ["The moments are spins alone, and a site's is that within a sphere whose radius is about 0.4 of its atom's shortest bond.", "In our tests on oxides of divalent Mn or Ni, the gap in r²SCAN with a U was mostly too narrow, by up to 1.8 eV."], "caution": "Some of these results are doubtful; see the notes after them.", "structure": {"cell": {"a": 5.697, "b": 8.578, "c": 6.228}, "sites": [["Ni", "4a", 0, 0, 0], ["Mo", "4c", 0, 0.3547, 0.25], ["O", "8f", 0, 0.2356, 0.0249], ["O", "8g", 0.2414, 0.9777, 0.25]], "relaxed_in": "r²SCAN+U (U = 2.4 eV on Ni and 2.7 eV on Mo)", "starting_structure": "a calculated one from the Open Quantum Materials Database"}, "values": {"magnetic_order": "antiferromagnetic", "kind_of_order_is_decided_in_this_method": true, "net_moment_μB_per_formula_unit": 0.0, "site_moments_μB": {"Ni": [1.7, -1.7]}, "list_of_orders": [{"order": "the ground state's order (spins opposed in all of the Ni–Ni pairs at 3.11 Å and none at 5.15 Å)", "energy_meV_per_magnetic_atom": -3.4}, {"order": "spins opposed in all of the Ni–Ni pairs at 3.11 Å and half at 5.15 Å", "energy_meV_per_magnetic_atom": -2.9}, {"order": "spins opposed in half of the Ni–Ni pairs at 3.11 Å and none at 5.15 Å", "energy_meV_per_magnetic_atom": -2.2}, {"order": "spins opposed in half of the Ni–Ni pairs at 3.11 Å and half at 5.15 Å", "energy_meV_per_magnetic_atom": -1.6}, {"order": "parallel spins", "energy_meV_per_magnetic_atom": 0}]}, "ground_state": {"method": "r²SCAN+U", "program": "dft", "energy_above_hull_meV_per_atom": 11}, "notes_on_the_results": {"notes": ["By their coarse meshes of k-points, the list's energies can be several meV off.", "The crystal lies 11 meV per atom above another structure of this formula, one from the Materials Project in space group P2/c.", "Spins are opposed in all of the Ni–Ni pairs at 3.11 Å. The spins form alternating (001) layers, 3.1 Å apart.", "This is the lowest state found from ten collinear starts. The list's distances and energies, per Ni, are from rougher runs with fewer k-points, on the structure relaxed from parallel spins. With the full k-points, and relaxed only where that promised a gain, this state lies 3.4 meV per Ni below parallel spins. Relaxing this order promised next to no gain, so its structure is the one to which the parallel start relaxed. The list leaves out further states, from −1.6 up."]}}